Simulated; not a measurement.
{"material": "amorphous SiO₂/largely crystalline HfO₂ with an oxide layer of 50% B and 50% Bi", "family": "dipole layers between amorphous silica and largely crystalline hafnia", "design": {"dopant": "Bi", "codopant": "B", "share": 50}, "added_cations_1e14_per_cm2": {"B": 3.63, "Bi": 3.63}, "method": "Learned potentials made this structure. NEP89 quenched the two films, and PET-MAD relaxed them, and then, with every mass set to 25 u, melted the middle of the stack at 5000 K, held it at 3200 K for 4.5 ps, cooled it to 1400 K in 9 ps and then to 100 K, and relaxed it. r²SCAN at 500 eV (PAW, Γ point, dipole correction) then relaxed it for up to 12 steps, towards 0.12 eV/Å. Atoms tagged 0 stayed where the potentials put them, and those tagged 2 moved as one body. The undoped stacks' and crystalline oxides' values were calculated beforehand in the DFT code, with the same PAW files. A threshold shift is the vacuum step of a blank, which is the same stack with a layer of HfO₂, less this stack's.", "check_against_measurements": "This method missed its check: for six elements, differences between mean shifts were 0.32 V off, where 0.25 was allowed and predicting no change gives 0.44. That supports a large change's direction, and not its size. The other quantities are unchecked. No measured shift was compared for B. No measured shift was compared for Bi.", "limits": "There is no silicon channel, gate metal or fixed charge, and the layer was put at the interface by hand. The potentials have no explicit long-range electrostatics. PET-MAD's energies favour large dipoles more than r²SCAN's do, so it probably exaggerates differences between layers. The slab's free faces can set its gap. The melt's height is fixed by an assumed volume for each oxide, which the added thickness mostly repeats.", "note": "This is one small glass. Its step scatters from glass to glass by 0.6 to 1.2 V, depending on the layer, so only the mean of many is a prediction. A state's shares are as the DFT code divides it among the atoms, and another division would give other shares.", "zero_of_the_shifts": "The blank only adds HfO₂ to HfO₂, which should shift nothing, yet its vacuum step lies 0.26 ± 0.05 V from that of the stack with no layer, for an unknown cause. So the zero of these shifts is unsure by about that much, and those from the blank were mostly more negative than the measured ones.", "threshold_shift_of_all_cells_V": {"mean": -0.601, "standard_error": 0.066, "cells": 128, "mean_from_the_stack_with_no_layer": -0.336}, "r2SCAN": {"vacuum_step_hafnia_less_silica_eV": -0.002, "slab_gap_eV": 3.253, "highest_filled_state_shares": {"O": 0.94, "Si": 0.0, "Hf": 0.04, "B": 0.0, "Bi": 0.02}, "lowest_empty_state_shares": {"O": 0.47, "Si": 0.04, "Hf": 0.06, "B": 0.01, "Bi": 0.41}, "threshold_shift_V": -1.586, "largest_force_left_eV_per_angstrom": 0.06, "dopants": {"B": {"effective_coordination_number": 2.95, "oxygen_bond_angstrom": 1.37, "share_of_its_oxygens_on_Si": 0.36, "share_of_its_oxygens_on_Hf": 0.45}, "Bi": {"effective_coordination_number": 3.68, "oxygen_bond_angstrom": 2.18, "share_of_its_oxygens_on_Si": 0.08, "share_of_its_oxygens_on_Hf": 0.75}}, "Si_O_Si_bridges": 45, "oxygens_on_one_Si": 6, "O_O_bonds": 0}, "structure_from_the_learned_potentials": {"cell_angstrom": [10.5, 10.5, 29.0], "elements": "O Si O O Si O O O O O O O Si Si O O Si Si O O Si O O O O O O Si Si O Si Si O Si Si Si O Si O O O Si Si O O O O O Si Si O O Si Si O O O O O O Si O O O O Si O O O O Si O O O O Hf O O Hf O O O O O O O Hf O O O O O O Hf O O O O Hf O O O Hf Hf O O Hf Hf O O O O O O O O Hf O Hf O Hf Hf O Hf O Hf O Hf O Hf Hf O Hf O O Hf O Hf Hf O O Hf O Hf B O O O O O O O B O Bi O O O Bi O Bi B Bi B", "tags": "11101010001001110000010010011111101100010101111100010010000101001011001012222211221111222121212211221211112221111112122212222121211121212221121111111111111111111111", "positions_angstrom": [[2.136, 6.54, 9.16], [2.527, 9.313, 11.864], [10.376, 1.998, 10.559], [10.174, 3.996, 5.147], [6.218, 2.183, 11.603], [6.128, 1.006, 5.625], [5.726, 1.687, 10.129], [4.032, 7.667, 8.248], [0.287, 7.834, 7.463], [8.171, 8.088, 7.812], [1.741, 4.181, 14.604], [9.475, 1.37, 5.538], [5.433, 10.312, 6.519], [2.875, 5.033, 9.193], [10.002, 8.66, 9.773], [9.102, 10.427, 11.478], [9.619, 8.668, 8.213], [2.504, 10.096, 6.781], [2.319, 4.42, 5.525], [2.261, 8.677, 5.979], [0.765, 8.012, 5.918], [6.99, 7.117, 9.956], [1.303, 0.606, 6.408], [10.314, 9.224, 5.308], [7.62, 7.479, 15.008], [5.412, 8.695, 6.202], [7.575, 3.194, 5.449], [1.759, 4.741, 13.107], [5.239, 10.011, 12.788], [4.204, 5.153, 10.127], [6.516, 7.524, 11.478], [8.887, 1.367, 10.744], [10.04, 4.371, 9.818], [4.936, 7.294, 6.944], [4.643, 4.977, 11.656], [0.599, 3.455, 10.608], [6.409, 2.52, 7.751], [6.594, 1.3, 8.812], [6.242, 6.45, 7.391], [1.983, 3.824, 9.853], [8.523, 5.543, 8.371], [10.247, 9.31, 11.242], [10.264, 0.127, 6.192], [8.12, 1.127, 9.333], [0.872, 3.758, 12.168], [5.455, 9.396, 14.233], [5.542, 6.293, 12.033], [5.771, 8.976, 11.595], [9.132, 2.937, 5.855], [0.816, 5.0, 5.779], [6.099, 10.469, 8.002], [3.053, 8.498, 10.572], [6.217, 2.586, 6.126], [9.75, 4.507, 8.245], [2.119, 8.185, 12.977], [9.269, 3.171, 7.46], [0.504, 5.069, 7.377], [4.152, 6.164, 6.068], [0.719, 6.55, 5.215], [5.863, 1.02, 12.659], [3.755, 4.588, 6.298], [3.305, 4.936, 12.592], [2.544, 9.824, 8.373], [3.454, 4.271, 7.862], [1.176, 10.079, 11.401], [7.463, 6.754, 8.384], [5.528, 3.626, 11.94], [7.864, 2.31, 11.615], [3.888, 0.28, 6.378], [4.923, 3.544, 5.8], [2.76, 8.163, 9.04], [9.679, 10.195, 7.655], [9.453, 9.405, 18.423], [2.72, 2.393, 21.833], [10.494, 2.385, 22.028], [4.124, 7.635, 22.323], [2.752, 0.636, 23.784], [8.004, 0.637, 23.784], [7.715, 2.346, 19.753], [6.473, 4.092, 19.372], [10.488, 5.882, 22.032], [7.998, 4.136, 23.799], [3.92, 0.616, 20.232], [6.34, 2.801, 16.885], [3.53, 2.572, 17.946], [3.691, 4.124, 20.032], [9.371, 4.132, 22.323], [2.748, 4.134, 23.794], [0.313, 0.63, 23.843], [0.825, 2.672, 19.371], [2.712, 5.879, 21.836], [10.065, 0.398, 16.43], [7.961, 5.879, 21.838], [7.702, 5.886, 19.757], [7.971, 2.395, 21.838], [10.495, 9.38, 22.024], [7.629, 1.092, 15.765], [3.905, 7.644, 20.268], [1.462, 2.384, 23.416], [8.001, 7.633, 23.789], [0.849, 5.545, 17.168], [5.56, 7.639, 23.853], [5.374, 9.226, 16.312], [8.867, 9.254, 16.198], [3.667, 5.828, 18.04], [6.44, 5.074, 16.866], [4.124, 4.136, 22.323], [6.713, 2.388, 23.42], [5.241, 9.384, 22.031], [6.711, 7.587, 19.559], [9.259, 0.778, 20.198], [9.02, 4.108, 20.209], [1.701, 7.889, 19.0], [3.997, 9.278, 17.705], [0.788, 5.511, 19.585], [0.31, 7.633, 23.848], [10.32, 4.165, 18.379], [5.564, 0.636, 23.846], [9.376, 7.631, 22.32], [5.557, 4.136, 23.852], [7.734, 9.307, 19.572], [4.13, 0.638, 22.319], [2.749, 7.632, 23.79], [6.708, 5.885, 23.423], [5.245, 2.388, 22.03], [4.795, 4.168, 18.096], [5.237, 5.887, 22.037], [3.129, 9.359, 19.431], [2.718, 9.383, 21.835], [2.653, 6.106, 19.759], [10.374, 7.281, 18.394], [1.719, 0.337, 18.951], [1.461, 9.38, 23.415], [8.281, 3.911, 15.872], [7.97, 9.383, 21.836], [2.691, 2.151, 19.728], [0.307, 4.131, 23.849], [9.381, 0.632, 22.318], [6.711, 9.384, 23.417], [10.176, 7.876, 16.499], [4.844, 7.272, 15.84], [1.457, 5.88, 23.42], [9.202, 7.516, 20.165], [10.351, 0.89, 18.468], [7.138, 3.911, 16.554], [8.72, 9.268, 14.135], [3.646, 10.274, 12.459], [8.947, 2.459, 18.163], [8.925, 5.766, 18.192], [0.961, 6.152, 13.163], [7.698, 7.625, 12.596], [7.121, 9.144, 17.274], [6.431, 1.502, 16.266], [6.803, 0.599, 19.474], [2.636, 2.521, 15.9], [10.364, 8.003, 12.204], [3.858, 4.265, 16.083], [5.31, 0.791, 16.236], [6.107, 6.014, 14.894], [0.637, 2.782, 16.781], [9.457, 2.163, 15.301], [0.971, 7.454, 12.788], [2.542, 6.051, 16.076], [8.013, 8.158, 13.849]]}, "structure_after_r2SCAN": {"cell_angstrom": [10.5, 10.5, 29.0], "elements": "O Si O O Si O O O O O O O Si Si O O Si Si O O Si O O O O O O Si Si O Si Si O Si Si Si O Si O O O Si Si O O O O O Si Si O O Si Si O O O O O O Si O O O O Si O O O O Si O O O O Hf O O Hf O O O O O O O Hf O O O O O O Hf O O O O Hf O O O Hf Hf O O Hf Hf O O O O O O O O Hf O Hf O Hf Hf O Hf O Hf O Hf O Hf Hf O Hf O O Hf O Hf Hf O O Hf O Hf B O O O O O O O B O Bi O O O Bi O Bi B Bi B", "tags": "11101010001001110000010010011111101100010101111100010010000101001011001012222211221111222121212211221211112221111112122212222121211121212221121111111111111111111111", "positions_angstrom": [[2.145, 6.524, 9.147], [2.517, 9.249, 11.9], [10.37, 1.953, 10.526], [10.174, 3.996, 5.147], [6.214, 2.122, 11.609], [6.128, 1.006, 5.625], [5.72, 1.656, 10.126], [4.032, 7.667, 8.248], [0.287, 7.834, 7.463], [8.171, 8.088, 7.812], [1.812, 4.0, 14.551], [9.475, 1.37, 5.538], [5.433, 10.312, 6.519], [2.871, 5.016, 9.197], [10.014, 8.65, 9.764], [9.096, 10.371, 11.46], [9.619, 8.668, 8.213], [2.504, 10.096, 6.781], [2.319, 4.42, 5.525], [2.261, 8.677, 5.979], [0.765, 8.012, 5.918], [6.962, 7.077, 9.927], [1.303, 0.606, 6.408], [10.314, 9.224, 5.308], [7.736, 7.277, 14.89], [5.412, 8.695, 6.202], [7.575, 3.194, 5.449], [1.77, 4.644, 13.099], [5.259, 9.916, 12.776], [4.209, 5.116, 10.117], [6.505, 7.469, 11.45], [8.887, 1.316, 10.735], [10.038, 4.34, 9.812], [4.936, 7.294, 6.944], [4.643, 4.924, 11.646], [0.599, 3.408, 10.584], [6.409, 2.52, 7.751], [6.594, 1.3, 8.812], [6.242, 6.45, 7.391], [1.975, 3.793, 9.82], [8.523, 5.543, 8.371], [10.247, 9.247, 11.261], [10.264, 0.127, 6.192], [8.118, 1.105, 9.32], [0.878, 3.692, 12.136], [5.527, 9.229, 14.171], [5.544, 6.239, 12.019], [5.771, 8.922, 11.544], [9.132, 2.937, 5.855], [0.816, 5.0, 5.779], [6.099, 10.469, 8.002], [3.022, 8.484, 10.571], [6.217, 2.586, 6.126], [9.75, 4.507, 8.245], [2.124, 8.096, 12.986], [9.269, 3.171, 7.46], [0.504, 5.069, 7.377], [4.152, 6.164, 6.068], [0.719, 6.55, 5.215], [5.852, 0.946, 12.651], [3.755, 4.588, 6.298], [3.305, 4.88, 12.562], [2.544, 9.824, 8.373], [3.454, 4.271, 7.862], [1.161, 10.034, 11.478], [7.463, 6.754, 8.384], [5.526, 3.569, 11.938], [7.859, 2.247, 11.612], [3.888, 0.28, 6.378], [4.923, 3.544, 5.8], [2.756, 8.157, 9.039], [9.679, 10.195, 7.655], [9.545, 9.016, 18.31], [2.794, 1.991, 21.714], [10.568, 1.983, 21.908], [4.198, 7.232, 22.204], [2.826, 0.234, 23.665], [8.078, 0.235, 23.665], [7.813, 1.959, 19.63], [6.569, 3.716, 19.269], [10.562, 5.479, 21.913], [8.072, 3.734, 23.68], [4.016, 0.222, 20.106], [6.438, 2.475, 16.818], [3.59, 2.222, 17.8], [3.784, 3.724, 19.906], [9.445, 3.73, 22.204], [2.822, 3.731, 23.674], [0.387, 0.228, 23.724], [0.921, 2.269, 19.244], [2.785, 5.477, 21.717], [10.18, 0.034, 16.337], [8.035, 5.477, 21.718], [7.796, 5.496, 19.641], [8.044, 1.993, 21.718], [10.568, 8.978, 21.905], [7.697, 0.726, 15.726], [3.984, 7.248, 20.154], [1.536, 1.982, 23.296], [8.074, 7.23, 23.669], [1.003, 5.196, 17.108], [5.633, 7.237, 23.734], [5.463, 8.917, 16.252], [8.967, 8.888, 16.136], [3.804, 5.482, 17.948], [6.544, 4.754, 16.764], [4.198, 3.734, 22.204], [6.786, 1.985, 23.301], [5.314, 8.982, 21.912], [6.801, 7.19, 19.446], [9.348, 0.389, 20.078], [9.116, 3.703, 20.082], [1.801, 7.49, 18.872], [4.063, 8.878, 17.597], [0.864, 5.133, 19.507], [0.383, 7.231, 23.729], [10.433, 3.791, 18.278], [5.638, 0.234, 23.726], [9.45, 7.228, 22.201], [5.631, 3.734, 23.733], [7.823, 8.911, 19.466], [4.204, 0.236, 22.2], [2.822, 7.23, 23.671], [6.782, 5.483, 23.304], [5.319, 1.986, 21.911], [4.884, 3.798, 17.995], [5.311, 5.485, 21.918], [3.208, 8.962, 19.34], [2.792, 8.981, 21.716], [2.734, 5.71, 19.653], [10.47, 6.893, 18.283], [1.812, -0.058, 18.851], [1.534, 8.978, 23.296], [8.332, 3.565, 15.706], [8.044, 8.981, 21.717], [2.789, 1.755, 19.604], [0.38, 3.729, 23.73], [9.455, 0.23, 22.199], [6.784, 8.982, 23.298], [10.26, 7.494, 16.38], [4.974, 6.972, 15.667], [1.53, 5.478, 23.3], [9.285, 7.13, 20.042], [10.452, 0.503, 18.378], [7.223, 3.581, 16.441], [8.872, 9.07, 14.046], [3.655, 10.185, 12.498], [9.051, 2.073, 18.019], [9.031, 5.368, 18.071], [0.975, 6.055, 13.176], [7.74, 7.541, 12.49], [7.202, 8.774, 17.199], [6.513, 1.162, 16.233], [6.903, 0.215, 19.354], [2.713, 2.252, 15.762], [10.405, 7.878, 12.131], [3.967, 3.962, 15.969], [5.374, 0.475, 16.236], [6.296, 5.726, 14.807], [0.726, 2.458, 16.641], [9.527, 1.788, 15.235], [0.989, 7.349, 12.777], [2.686, 5.779, 16.029], [8.117, 8.001, 13.749]]}, "run_times": ["melt and quench of 2 cells with the learned potential PET-MAD, 64 runs (164 atoms): 2,165 to 8,249 s each on 4 vCPUs (AMD EPYC, Intel Xeon).", "r²SCAN relaxation, 128 runs (164 atoms): 113 to 926 s each on 16 vCPUs (AMD EPYC, Intel Xeon).", "HSE06 single point, 4 runs (164 atoms): 850 to 1,168 s each on 16 vCPUs (Intel Xeon)."]}